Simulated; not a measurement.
{"property": "binding energies and charge levels of a defect pair", "host": "β-Si₃N₄", "formula": "Si3N4", "space_group": "P6_3/m", "defect": "Hf on a site of Si next to a vacancy of Si", "symbol": "Hf_Si–v_Si", "method": "The defects' values and the gaps are calculated by DFT, and not measured. The main ones are the hybrid HSE06's, with PBE0's and r²SCAN's beside them where those were obtained. The program is the DFT code, a plane-wave PAW code, at 420 eV, with one mean-value k-point in each supercell. In every functional the cell is held at r²SCAN's lattice, and the host's sites and the distances between them are r²SCAN's. At each charge r²SCAN relaxed many starts in the small cell (sites, bonds made or broken, spins and random moves), and the best of those in the main cell. HSE06 then relaxed the best few at the charges that might be stable, with further starts where a carrier might settle on one atom. PBE0, whose gap is wider, relaxed HSE06's lowest states again. Charged cells have Kumagai and Oba's correction (Phys. Rev. B 89, 195205), by our own code, with the static permittivity. Band edges are the perfect crystal's in the same functional, a hybrid's from a coarse mesh plus r²SCAN's change to a fine one, and they aren't shifted to the measured gap. As a check of the size, r²SCAN's lowest structures were relaxed again in the large cell. There is no spin–orbit coupling, dispersion term or vibrational energy. Each run's spin is collinear and fixed. Open shells with no net spin were tried only on dangling bonds in a covalent crystal, or where some moments had turned over by themselves. Holes on separate anions were mostly tried only with parallel spins, so their net spin is undecided.", "known_error": "Against 60 measured levels of pairs, most of them in Si and none a deep one in an oxide, this method's HSE06 missed by 0.09 eV on average and by at most 0.42, so close levels or spins may be in the wrong order, and 14 of the 60 came out metastable or at or beyond a band's edge. Against 18 measured binding energies HSE06 missed by 0.21 eV on average and by at most 0.74, nearly always binding too strongly. Other functionals' values weren't checked against measurements. Levels in wide-gap oxides and nitrides are probably less sure, since they move with the share of exact exchange. The large cell moved about 95% of r²SCAN's levels and bindings by 0.09 eV or less, though it tends to move a layered host's further. Searching 61 defects again, with three times the random moves, found a lower state in HSE06 for 5 of them, by 0.2 to 0.5 eV, and at 7 of 183 stable charges.", "definitions": "The two parts are nearest neighbours of their kinds of site, and an interstitial lies beside its partner or on an atom beside it. A binding energy is the separate parts' energy less the pair's, so it's positive where they attract. At a fixed charge the parts share it in the cheapest way that their counted states allow, which may leave a hole (h⁺) or an electron (e⁻) to the crystal. At a given Fermi level each has its own stable charge, and electrons come and go at that level. A neutral defect is the lowest of its neutral state and its charged ones with their carriers given to the crystal, at the band's edge or self-trapped. Each charge has the lowest sites, shape and spin that were found for it, so a level may join states on unlike sites. Levels are thermodynamic. Stable charges, structures and unlabelled values are HSE06's. A level at or just beyond an edge is of a localised state, and may lie inside the real gap, above all where HSE06's is too narrow. Another functional's values are for the same charges, from its own valence band, and may lie outside its own gap. They're left out where no such state was obtained in it, or its lowest isn't counted. A state isn't counted if a carrier has over 30% of its weight spread on the far half of the atoms, so shallow, hydrogen-like levels are missing, and such a donor or acceptor shows as charged across the gap. Nor is one in which the host breaks down at an extreme charge, by joining its anions with more holes than the parts bring or by further atoms leaving their sites, though most that have a milder charge's shape do count, as do most pairs with v_O at +2. Such states weren't searched in full. A state's energy is its cell's less the perfect cell's, with its electrons exchanged at the valence band's top and no reservoir for its atoms. Its nearest atoms are in Å from its middle. An atom's moment is the spin in its share of the cell, which can be a neighbour's dangling bond's. A small v is a vacancy.", "notes_with_values_in_HSE06_unless_they_name_another_method": ["Some of these results are doubtful; see the notes after them."], "band_gap_eV": {"HSE06": 5.78, "PBE0": 6.54, "r2SCAN": 4.99}, "binding_energies": {"at_fixed_charge": [{"reaction": "Hf_Si(0) + v_Si(0) → Hf_Si–v_Si(0)", "binding_eV": {"HSE06": 1.82, "PBE0": 1.82, "r2SCAN": 1.88, "r2SCAN_in_the_large_cell": 1.78}}, {"reaction": "Hf_Si(0) + v_Si(-1) → Hf_Si–v_Si(-1)", "binding_eV": {"HSE06": 1.54, "PBE0": 1.54, "r2SCAN": 1.58, "r2SCAN_in_the_large_cell": 1.48}}, {"reaction": "Hf_Si(0) + v_Si(-2) → Hf_Si–v_Si(-2)", "binding_eV": {"HSE06": 1.54, "PBE0": 1.54, "r2SCAN": 1.57, "r2SCAN_in_the_large_cell": 1.47}}, {"reaction": "Hf_Si(0) + v_Si(-4) → Hf_Si–v_Si(-4)", "binding_eV": {"HSE06": 2.35, "PBE0": 2.35, "r2SCAN": 2.29, "r2SCAN_in_the_large_cell": 2.3}}], "by_fermi_level_in_HSE06": [{"fermi_level": "the valence band's top", "reaction": "Hf_Si(0) + v_Si(0) → Hf_Si–v_Si(0)", "binding_eV": {"HSE06": 1.82}}, {"fermi_level": "mid-gap", "reaction": "Hf_Si(0) + v_Si(-2) + 2 e⁻ → Hf_Si–v_Si(-4)", "binding_eV": {"HSE06": 1.68}}, {"fermi_level": "the conduction band's bottom", "reaction": "Hf_Si(-2) + v_Si(-4) → Hf_Si–v_Si(-4) + 2 e⁻", "binding_eV": {"HSE06": 0.59}}], "between_neutral_defects_in_HSE06": {"binding_eV": {"HSE06": 1.82}, "with_their_carriers_in_the_crystal": []}}, "stable_charges_in_HSE06": [0, -1, -2, -4], "charge_transition_levels": [{"transition": "(0/-1)", "above_valence_band_eV": {"HSE06": 1.5, "PBE0": 1.88, "r2SCAN": 0.94, "r2SCAN_in_the_large_cell": 0.94}, "below_conduction_band_in_HSE06_eV": 4.28}, {"transition": "(-1/-2)", "above_valence_band_eV": {"HSE06": 1.69, "PBE0": 2.07, "r2SCAN": 1.15, "r2SCAN_in_the_large_cell": 1.19}, "below_conduction_band_in_HSE06_eV": 4.08}, {"transition": "(-2/-4)", "above_valence_band_eV": {"HSE06": 2.82, "PBE0": 3.2, "r2SCAN": 2.12, "r2SCAN_in_the_large_cell": 2.16}, "below_conduction_band_in_HSE06_eV": 2.96}], "levels_of_metastable_charges_between": [{"transition": "(-2/-3)", "above_valence_band_eV": {"HSE06": 3.05, "r2SCAN": 2.18}, "below_conduction_band_in_HSE06_eV": 2.72}, {"transition": "(-3/-4)", "above_valence_band_eV": {"HSE06": 2.58, "r2SCAN": 2.07}, "below_conduction_band_in_HSE06_eV": 3.2}], "parts_alone": {"Hf_Si": {"stable_charges_in_HSE06": [0, -1, -2], "charge_transition_levels": [{"transition": "(0/-1)", "above_valence_band_eV": {"HSE06": 4.73, "PBE0": 5.12, "r2SCAN": 4.09, "r2SCAN_in_the_large_cell": 4.1}, "below_conduction_band_in_HSE06_eV": 1.04}, {"transition": "(-1/-2)", "above_valence_band_eV": {"HSE06": 5.06, "PBE0": 5.44, "r2SCAN": 4.46, "r2SCAN_in_the_large_cell": 4.47}, "below_conduction_band_in_HSE06_eV": 0.72}]}, "v_Si": {"stable_charges_in_HSE06": [0, -1, -2, -3, -4], "charge_transition_levels": [{"transition": "(0/-1)", "above_valence_band_eV": {"HSE06": 1.21, "PBE0": 1.6, "r2SCAN": 0.64, "r2SCAN_in_the_large_cell": 0.64}, "below_conduction_band_in_HSE06_eV": 4.56}, {"transition": "(-1/-2)", "above_valence_band_eV": {"HSE06": 1.69, "PBE0": 2.08, "r2SCAN": 1.14, "r2SCAN_in_the_large_cell": 1.18}, "below_conduction_band_in_HSE06_eV": 4.08}, {"transition": "(-2/-3)", "above_valence_band_eV": {"HSE06": 3.06, "PBE0": 3.43, "r2SCAN": 2.12, "r2SCAN_in_the_large_cell": 2.25}, "below_conduction_band_in_HSE06_eV": 2.72}, {"transition": "(-3/-4)", "above_valence_band_eV": {"HSE06": 3.39, "PBE0": 3.77, "r2SCAN": 2.85, "r2SCAN_in_the_large_cell": 2.91}, "below_conduction_band_in_HSE06_eV": 2.39}]}}, "states": [{"method": "HSE06", "charge": 0, "stable_for_fermi_levels_eV": [0.0, 1.5], "net_spin_μB": 2, "structure": "One N lies between the sites, with 1 N at 1.36 Å, 1 Si at 1.86 Å and 1 Hf at 2.22 Å. One Hf lies 0.71 Å from a 4-fold site of Si, with 6 N at 1.98 to 2.95 Å. A 4-fold site of Si is empty, 1.47 Å from the N and 2.37 Å from the Hf. A 3-fold site of N is empty, 1.15 Å from the N and 1.28 Å from the Hf. The two empty sites are 1.73 Å apart. Those two atoms are 2.22 Å apart. Its largest moments, in μB, are 0.80 on N, 0.47 on N and 0.36 on N.", "energy_eV": {"HSE06": -14438.588}, "of_which_Kumagai_Oba_correction_eV": 0, "nearest_atoms": ["N -0.43 0.06 -0.87", "Hf 0.11 -0.79 1.12", "N -0.80 1.13 -1.61", "N 1.74 1.92 -0.13", "Si 0.19 -1.40 -1.84", "N -0.82 1.43 1.50", "N 0.33 -0.35 3.03", "N -1.22 -2.34 1.29", "N 1.62 -2.38 1.26"]}, {"method": "HSE06", "charge": -1, "stable_for_fermi_levels_eV": [1.5, 1.69], "net_spin_μB": 1, "structure": "One N lies between the sites, with 1 N at 1.36 Å, 1 Si at 1.86 Å and 1 Hf at 2.22 Å. One Hf lies 0.75 Å from a 4-fold site of Si, with 6 N at 1.98 to 2.89 Å. A 4-fold site of Si is empty, 1.47 Å from the N and 2.32 Å from the Hf. A 3-fold site of N is empty, 1.16 Å from the N and 1.26 Å from the Hf. The two empty sites are 1.73 Å apart. Those two atoms are 2.22 Å apart. Its largest moments, in μB, are 0.49 on N and 0.34 on N.", "energy_eV": {"HSE06": -14437.093}, "of_which_Kumagai_Oba_correction_eV": 0.125, "nearest_atoms": ["N -0.44 0.05 -0.87", "Hf 0.14 -0.75 1.11", "N -0.81 1.12 -1.62", "N 1.70 1.89 -0.11", "Si 0.18 -1.41 -1.84", "N -0.84 1.41 1.53", "N 0.32 -0.36 3.04", "N -1.22 -2.33 1.28", "N 1.62 -2.40 1.27"], "next_state_found": {"method": "HSE06", "higher_by_eV": {"HSE06": 0.11}, "net_spin_μB": 1, "structure": "One N lies between the sites, with 1 N at 1.38 Å, 1 Si at 1.86 Å and 1 Hf at 2.16 Å. One Hf lies 0.96 Å from a 4-fold site of Si, with 7 N at 1.99 to 2.85 Å. A 4-fold site of Si is empty, 1.39 Å from the N and 2.05 Å from the Hf. A 3-fold site of N is empty, 1.24 Å from the N and 1.04 Å from the Hf. The two empty sites are 1.73 Å apart. Those two atoms are 2.16 Å apart. Its largest moments, in μB, are 0.58 on N and 0.16 on N."}}, {"method": "HSE06", "charge": -2, "stable_for_fermi_levels_eV": [1.69, 2.82], "net_spin_μB": 0, "structure": "One N lies between the sites, with 1 N at 1.45 Å, 1 Si at 1.77 Å and 1 Hf at 2.00 Å. One Hf lies 0.99 Å from a 3-fold site of N, with 6 N at 2.00 to 2.56 Å. A 4-fold site of Si is empty, 1.37 Å from the N and 1.96 Å from the Hf. A 4-fold site of Si is empty, 2.86 Å from the N and 1.04 Å from the Hf. The two empty sites are 3.00 Å apart. Those two atoms are 2.00 Å apart.", "energy_eV": {"HSE06": -14435.399}, "of_which_Kumagai_Oba_correction_eV": 0.676, "nearest_atoms": ["N 1.25 -0.45 -0.01", "Hf -0.54 0.43 0.01", "N 1.93 -1.74 -0.01", "N -0.85 2.23 -1.46", "N -0.85 2.24 1.46", "Si 2.36 0.93 -0.01", "N -0.79 -1.59 1.51", "N -0.78 -1.60 -1.53", "N -2.56 0.28 0.00"], "next_state_found": {"method": "HSE06", "higher_by_eV": {"HSE06": 0.4}, "net_spin_μB": 0, "structure": "One N lies between the sites, with 1 N at 1.49 Å, 1 Si at 1.77 Å and 1 Hf at 2.06 Å. One Hf lies 0.78 Å from a 4-fold site of Si, with 6 N at 2.02 to 2.91 Å. A 4-fold site of Si is empty, 1.44 Å from the N and 2.29 Å from the Hf. A 3-fold site of N is empty, 1.03 Å from the N and 1.22 Å from the Hf. The two empty sites are 1.73 Å apart. Those two atoms are 2.06 Å apart."}}, {"method": "HSE06", "charge": -3, "stable_for_fermi_levels_eV": null, "net_spin_μB": 1, "structure": "One Hf lies between the sites, with 6 N at 1.92 to 2.69 Å. A 4-fold site of Si is empty, 1.56 Å from the Hf. A 4-fold site of Si is empty, 1.56 Å from the Hf. The two empty sites are 2.91 Å apart. Its largest moments, in μB, are 0.74 on N.", "energy_eV": {"HSE06": -14432.347}, "of_which_Kumagai_Oba_correction_eV": 1.586}, {"method": "HSE06", "charge": -4, "stable_for_fermi_levels_eV": [2.82, 5.78], "net_spin_μB": 0, "structure": "One Hf lies between the sites, with 6 N at 1.93 to 2.82 Å. A 4-fold site of Si is empty, 1.52 Å from the Hf. A 4-fold site of Si is empty, 1.52 Å from the Hf. The two empty sites are 2.91 Å apart. Of the host's other atoms, these have drawn together: N–Si from 3.11 to 1.89 Å.", "energy_eV": {"HSE06": -14429.768}, "of_which_Kumagai_Oba_correction_eV": 2.889, "nearest_atoms": ["Hf 0.05 -0.30 0.00", "N -0.01 1.17 3.00", "N -0.01 1.17 -3.01", "N -1.55 -0.94 -1.35", "N -1.55 -0.94 1.35", "N 1.46 -1.00 -1.41", "N 1.46 -1.00 1.40", "N 0.65 1.54 0.00"]}, {"method": "HSE06", "charge": -5, "stable_for_fermi_levels_eV": null, "net_spin_μB": 1, "structure": "One Hf lies between the sites, with 6 N at 1.93 to 2.81 Å. A 4-fold site of Si is empty, 1.55 Å from the Hf. A 4-fold site of Si is empty, 1.55 Å from the Hf. The two empty sites are 2.91 Å apart. Of the host's other atoms, these have drawn together: N–Si from 3.11 to 1.75 Å and Si–Si from 3.00 to 2.49 Å. Of the host's other atoms, these have drawn apart: N–Si from 1.73 to 2.56 Å. Its largest moments, in μB, are 0.19 on Hf.", "energy_eV": {"HSE06": -14422.954}, "of_which_Kumagai_Oba_correction_eV": 4.594}], "search": {"charges_tried": [-6, -5, -4, -3, -2, -1, 0, 1, 2], "r2SCAN_relaxations_in_the_small_cell": 555, "r2SCAN_relaxations_in_the_main_cell": 57, "HSE06_relaxations": 39}, "host_crystal": {"lattice": "relaxed in r²SCAN", "primitive_cell_Å": ["0.0000 0.0000 -2.9056", "3.8027 -6.5865 0.0000", "-7.6055 0.0000 0.0000"], "atoms_Å": ["Si -4.0126 -3.9121 -2.1792", "Si 0.2099 -2.6744 -0.7264", "Si 1.3817 -5.4311 -0.7264", "Si -5.1844 -1.1554 -2.1792", "Si -2.2112 -1.5190 -2.1792", "Si -1.5916 -5.0676 -0.7264", "N -3.8027 -2.1955 -2.1792", "N 0.0000 -4.3910 -0.7264", "N -2.4278 -4.6168 -2.1792", "N -1.3750 -1.9697 -0.7264", "N -4.8211 -4.4109 -0.7264", "N 1.0184 -2.1756 -2.1792", "N 1.4094 -6.3806 -2.1792", "N -5.2121 -0.2059 -0.7264"], "static_permittivity_in_r2SCAN_xx_yy_zz": [7.7, 7.7, 7.7], "supercells": {"small": {"atoms": 84, "nearest_image_Å": 9.6}, "main": {"atoms": 168, "nearest_image_Å": 13.2, "matrix": [[0, 2, 1], [0, 1, -1], [-4, -1, 0]], "k_point": [0.105, -0.188, -0.292]}, "large": {"atoms": 336, "nearest_image_Å": 16.3}}}, "notes_on_the_results": {"notes_with_values_in_HSE06_unless_they_name_another_method": ["Hf_Si–v_Si(0) is metastable: in r²SCAN the same atoms are 0.68 eV lower as another defect, which isn't counted and wasn't itself searched. There: One N lies 0.41 Å from a 4-fold site of Si, with 2 N at 1.38 Å and 1 Hf at 2.34 Å. One Hf lies 0.88 Å from a 4-fold site of Si, with 7 N at 2.06 to 2.89 Å. A 3-fold site of N is empty, 1.75 Å from the N and 1.11 Å from the Hf. Those two atoms are 2.34 Å apart.", "Hf_Si–v_Si(0) has more of the host's atoms off their sites than at -4, so its further carriers may be held by the rearranged host as much as by the defect.", "Hf_Si–v_Si(-1) has more of the host's atoms off their sites than at -4, so its further carriers may be held by the rearranged host as much as by the defect.", "Hf_Si–v_Si(-2) has more of the host's atoms off their sites than at -4, so its further carriers may be held by the rearranged host as much as by the defect.", "Hf_Si–v_Si(-4) has a charge correction of 2.9 eV, so its energy is less sure.", "In r²SCAN, at some Fermi levels, the atoms of Hf_Si–v_Si are lower as another defect of charge +2, which isn't counted. There: One N lies 0.44 Å from a 4-fold site of Si, with 2 N at 1.35 Å and 1 Hf at 2.56 Å. One Hf lies 0.73 Å from a 4-fold site of Si, with 7 N at 2.01 to 2.88 Å. A 3-fold site of N is empty, 1.81 Å from the N and 1.22 Å from the Hf. Those two atoms are 2.56 Å apart.", "Hf_Si–v_Si(+1) has a state in which atoms of the host have joined or left their sites to take the further holes, which isn't counted. It would lie under the less positive charges for a Fermi level below 1.30 eV.", "Hf_Si–v_Si(+2) has a state in which atoms of the host have joined or left their sites to take the further holes, which isn't counted. It would lie under the less positive charges for a Fermi level below 1.19 eV.", "Hf_Si(-2) has more electrons than such parts usually hold, near the conduction band, so some may be the host's own.", "Hf_Si(-5) has a state in which atoms of the host have left their sites to take the further electrons, which isn't counted. It would lie under the more positive charges for a Fermi level above 5.63 eV.", "Hf_Si(-4) has a state in which atoms of the host have left their sites to take the further electrons, which isn't counted. It would lie under the more positive charges for a Fermi level above 5.66 eV.", "v_Si(-4) has a charge correction of 3.8 eV, so its energy is less sure.", "In r²SCAN, at some Fermi levels, the atoms of v_Si are lower as another defect of charge +2, which isn't counted. There: One N lies 0.34 Å from a 4-fold site of Si, with 2 N at 1.38 Å. A 3-fold site of N is empty, 1.83 Å from the N.", "v_Si(+1) has a state in which atoms of the host have joined or left their sites to take the further holes, which isn't counted. It would lie under the less positive charges for a Fermi level below 1.04 eV.", "v_Si(+2) has a state in which atoms of the host have joined or left their sites to take the further holes, which isn't counted. It would lie under the less positive charges for a Fermi level below 1.16 eV."]}, "run_times": ["search of many r²SCAN relaxations, four at a time, in the small cell, 14 runs (83 to 84 atoms): 618 to 1,887 s each on 16 vCPUs (AMD EPYC).", "r²SCAN relaxation, in the main cell, 58 runs: 46 to 219 s each on 8 vCPUs (AMD EPYC).", "HSE06 band edges, in the primitive cell (14 atoms): 13 s on 32 vCPUs (AMD EPYC).", "r²SCAN band edges, in the primitive cell, 2 runs (14 atoms): 4 to 16 s each on 32 vCPUs (AMD EPYC).", "HSE06 relaxation, in the main cell, 40 runs: 5 to 22 s each on one H100.", "r²SCAN relaxation, in the large cell: 35 s on 32 vCPUs (AMD EPYC).", "r²SCAN relaxation, in the large cell, 4 runs: 5 to 10 s each on one H100.", "PBE0 relaxation, in the main cell, 5 runs: 5 to 9 s each on one H100.", "PBE0 band edges, in the primitive cell (14 atoms): 11 s on 32 vCPUs (AMD EPYC)."]}